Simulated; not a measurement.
{"property": "capture of carriers at a defect's level", "host": "wurtzite GaN", "formula": "GaN", "space_group": "P6_3mc", "defect": "F on a site of N next to O on a site of N", "symbol": "F_N–O_N", "level": "(+3/+2)", "series": ["Capture at the levels of F_N–O_N in wurtzite GaN", "Capture at the (+3/+2) level of F_N in wurtzite GaN, alone and with a neighbouring defect", "Capture at the (+3/+2) level of O_N in wurtzite GaN, alone and with a neighbouring defect"], "method": "Every value is calculated by DFT, and not measured, in our plane-wave PAW DFT code. Each is under its method's name: the screened hybrid HSE06; DD-r²SCAN, which is r²SCAN with a share of 1/ε∞ = 0.184 of unscreened exact exchange; the middle-range hybrid HISS; or plain r²SCAN, whose gap is too narrow. The cell has 156 sites, on r²SCAN's lattice, with one mean-value k-point and smooth cutoffs centred on 510 eV (HSE06 and HISS) and 570 eV (DD-r²SCAN and r²SCAN). Each charge's start came from a search of many sites, shapes and spins in r²SCAN and HSE06, on an earlier build. HSE06 relaxed those starts. To find two states that a downhill path joins, one charge's structure is then given the other charge and relaxed. Each method relaxed both states at those spins, and followed each along the line through the minima, with closed shells kept unpolarised. Lower electronic states were searched for at both minima's structures, and not at the other points. The points take a looser SCF tolerance than the default, which moved a test's energy by under 0.2 meV. Where the carrier leaves its orbital on the defect, the difference of the two curves is extended as a straight line. Levels have Kumagai and Oba's correction (Phys. Rev. B 89, 195205), and count from that method's own band edges. The ions beyond the cell are added, as a second vibration that a point charge displaces, to the relaxation energies, Huang–Rhys factors, light, barriers and cross-sections. Cross-sections follow Alkauskas, Yan and Van de Walle (Phys. Rev. B 90, 075202), on each method's anharmonic curves. All take HSE06's electron–phonon coupling with the bands within 26 meV of the edge, uncorrected for the cell's charge, and a point charge's Sommerfeld factor at HSE06's harmonic mean mass. That analysis is by our own code. There is no spin–orbit coupling, dispersion term, vibrational entropy or narrowing of the gap by vibrations.", "lab_check": {"result": "This kind missed most of the marks that were set before it was compared with measurements. Only its levels passed. The figures are HSE06's, mostly for Si, Ge and GaN, and no gate oxide or silicon nitride was checked.", "levels": "Passed in HSE06 and DD-r²SCAN, and missed in the other two. 55 of 57 were found, and missed by 0.13 eV on average (10% of the gap), and by up to 0.67. DD-r²SCAN's missed by 0.13, HISS's by 0.18 and r²SCAN's by 0.28. Differences within a host missed by 0.14 eV, which is 90% of their mean size, though those over 0.2 eV had the right sign in 93% of pairs. The only three in oxides (Ga₂O₃ and ZnO) were all about 0.4 eV too shallow (34 to 71% of their depth). HSE06's gaps of GaN and AlN are 8% too narrow, and the other hybrids' 5 to 16% too wide. Oxides' gaps may be further off.", "relaxation_energies": "Missed. 20 were too large by 0.17 eV on average (53% of the measured mean), as an offset and not a factor, and the other hybrids' were larger still. In GaN about 0.07 eV of that comes from how the measured ones are defined. Changes within a host were good to 28%, and those over 0.1 eV had the right sign in 96% of pairs. Ten phonon energies were 37% too low, largely as they leave out the ions beyond the cell.", "light": "Missed. All 16 energies were too low, by 0.45 eV on average (17%; DD-r²SCAN's missed by 12% and HISS's by 11%) and by up to 1.3 in ZnO, though changes over 0.2 eV within a host all had the right sign. Ten widths in GaN were within 11% on average, but their order was unreliable.", "cross_sections": "Missed badly. 30 of 44 got a value. The 16 that release under three times their relaxation energy were off by a median factor of 10, and by up to 10⁵. The other 14 were off by a median factor of about 6,000, and by up to 10¹⁰ or more, nearly all too low, as were all 7 at attractive centres.", "barriers": "Missed. The cross-sections' own had a value for only 11, which missed by 0.02 eV on average, or as much as their size. Of the 16 classical barriers on the curves, 8 were under 0.1 eV, and the rest were 0.12 to 2.3 eV. So a high barrier or a small cross-section here doesn't show that the real capture is slow."}, "known_error": "A random sample, of 69 levels of 25 defects, was repeated in HSE06 in a cell about twice as large, at one k-point. In gaps over 2 eV the levels moved by 0.3% of the gap on average, the relaxation energies by 1.5% of their mean and the barriers by 5% of theirs. In narrower gaps those were 1.3%, 7% and 27%, the last mostly in a few cases. Cross-sections typically moved under twofold, but at worst by over 10⁵ (in Ge). By the later, fuller set of those repeats, about one in nine distances between the minima, and one in seven Huang–Rhys factors, moved by 10% or more. Searching 26 crossings in all coordinates changed their barriers by about 20% of their mean, and lowered 5 by over 0.1 eV. In a small cell, VASP's HSE06 repeated 172 sums of the two relaxation energies to 0.3% of their mean in the wider gaps, and to 0.5% in the narrower. In one more it ended in another electronic state, and was 55% higher. A barrier that rests on an extended curve is rough. Searching 61 defects again, with three times the random moves, found a lower state at 7 of their 183 stable charges (4%).", "definitions": "Q is the mass-weighted distance along the straight line from the higher charge's minimum (x = 0) to the lower's (x = 1). A charge's relaxation energy is its energy at the other's structure above its own minimum. Its phonon energy is from the cell's curvature along Q about that minimum, and its Huang–Rhys factor counts the phonons in its relaxation. A barrier on the curves is the least classical energy at which the two states meet, with the carrier at its band's edge. Tunnelling or a crossing off the line can make a real activation energy far lower, and a repulsive centre's field adds to it. Marcus's is (released − λ)²/4λ, for the mean relaxation energy λ, where the two are within twofold. A capture is inverted if it releases more than the final charge's relaxation energy. Light's energies are vertical ones, between the level and that band's edge. They're given where they lie in the gap and both charges keep the carrier on the defect, and don't show that it glows. A width is at half height, for a Gaussian. It takes one vibration along the line for all those in the cell, and so is narrower than they would give wherever soft and stiff ones both take part. A cross-section is for direct capture by many phonons alone, into one final structure, and is the coefficient over √(3kT/m), with the density-of-states mass. It leaves out capture through excited or hydrogen-like states, other vibrations, Auger capture and light, so a real one can be far larger. The carrier is taken to be in its band, though many oxides trap holes by themselves. A host's atom between the sites, with an empty site beside it, has sometimes just swung aside by about 1 Å, with its bonds whole. A small v is a vacancy.", "notes_with_values_in_HSE06_unless_they_name_another_method": ["Some of these results are doubtful; see the notes after them."], "band_gap_eV": {"HSE06": 3.21, "DD-r²SCAN": 3.69, "HISS": 4.06, "r²SCAN": 2.36}, "level_above_valence_band_eV": {"HSE06": 2.23, "DD-r²SCAN": 2.42, "HISS": 2.7, "r²SCAN": 1.61}, "distance_between_the_minima_u½Å": {"HSE06": 3.52, "DD-r²SCAN": 3.67, "HISS": 3.69, "r²SCAN": 3.51}, "longest_move_of_an_atom_Å": {"HSE06": 0.68, "DD-r²SCAN": 0.72, "HISS": 0.72, "r²SCAN": 0.68}, "part_of_each_relaxation_energy_from_ions_beyond_the_cell_eV": 0.14, "states": [{"charge": 3, "net_spin_μB": 0, "structure_in_HSE06": "One F lies on a 4-fold site of N, with 4 Ga at 2.06 to 2.45 Å. One O lies on a 4-fold site of N, with 4 Ga at 1.94 to 2.07 Å. Those two atoms are 3.02 Å apart.", "relaxation_energy_eV": {"HSE06": 1.4, "DD-r²SCAN": 1.48, "HISS": 1.57, "r²SCAN": 1.33}, "phonon_energy_meV": {"HSE06": 33, "DD-r²SCAN": 33, "HISS": 34, "r²SCAN": 32}, "Huang_Rhys_factor": {"HSE06": 40.0, "DD-r²SCAN": 42.0, "HISS": 43.0, "r²SCAN": 38.0}}, {"charge": 2, "net_spin_μB": 1, "structure_in_HSE06": "One F lies 0.56 Å from a 4-fold site of N, with 4 Ga at 2.06 to 2.59 Å. One O lies on a 4-fold site of N, with 4 Ga at 1.99 to 2.06 Å. Those two atoms are 3.82 Å apart.", "relaxation_is_a_rough_one_from_an_extended_curve_in": "HSE06, DD-r²SCAN, HISS and r²SCAN", "relaxation_energy_eV": {"HSE06": 0.93, "DD-r²SCAN": 1.26, "HISS": 1.21, "r²SCAN": 1.02}, "phonon_energy_meV": {"HSE06": 30, "DD-r²SCAN": 32, "HISS": 33, "r²SCAN": 29}, "Huang_Rhys_factor": {"HSE06": 28.0, "DD-r²SCAN": 37.0, "HISS": 34.0, "r²SCAN": 32.0}}], "electron_capture": {"reaction": "F_N–O_N(+3) + e⁻ → F_N–O_N(+2)", "centre": "attractive", "energy_released_eV": {"HSE06": 0.98, "DD-r²SCAN": 1.27, "HISS": 1.36, "r²SCAN": 0.75}, "barrier_rests_on_an_extended_curve_in": "HSE06, DD-r²SCAN, HISS and r²SCAN", "barrier_on_the_curves_eV": {"HSE06": 0.0, "DD-r²SCAN": 0.0, "HISS": 0.01, "r²SCAN": 0.02}, "Marcus's_barrier_eV": {"HSE06": 0.01, "DD-r²SCAN": 0.0, "HISS": 0.0, "r²SCAN": 0.04}, "absorbed_light_that_frees_the_carrier_eV": {"HSE06": 2.38, "DD-r²SCAN": 2.75, "HISS": 2.93, "r²SCAN": 2.08}, "doubts_on_the_cross_section": "A value over 2.1e-13 cm² passes what s-wave scattering allows at 300 K, so it only shows that the capture is very fast.", "direct_multiphonon_cross_section_at_300_K_cm²": {"HSE06": 1.8e-11, "DD-r²SCAN": 1.6e-11, "HISS": 1.5e-11, "r²SCAN": 6.7e-12}, "its_range_among_the_hybrids_in_decades": 0.1, "in_HSE06": {"coupling_eV_per_u½Å": 0.22, "coupling_taken_at": "F_N–O_N(+2)", "Sommerfeld_factor_at_300_K": 22.0, "coefficient_at_300_K_cm³_per_s": 0.00047, "cross_section_cm²": {"150 K": 3.9e-11, "450 K": 1.1e-11}, "its_activation_energy_near_300_K_eV": -0.03}}, "hole_capture": {"reaction": "F_N–O_N(+2) + h⁺ → F_N–O_N(+3)", "centre": "repulsive", "energy_released_eV": {"HSE06": 2.23, "DD-r²SCAN": 2.42, "HISS": 2.7, "r²SCAN": 1.61}, "barrier_on_the_curves_eV": {"r²SCAN": 0.02}, "Marcus's_barrier_eV": {"HSE06": 0.24, "DD-r²SCAN": 0.2, "HISS": 0.31, "r²SCAN": 0.04}, "emitted_light_eV": {"HSE06": 0.83, "DD-r²SCAN": 0.94, "HISS": 1.12, "r²SCAN": 0.28}, "its_width_at_0_K_eV": {"HSE06": 0.49, "DD-r²SCAN": 0.49, "HISS": 0.51}, "doubts_on_the_cross_section": "In r²SCAN the curves cross close to the minimum at which the coupling was taken, where a coupling that is linear in the move vanishes, so the cross-section may be off tenfold or more, mostly by being too small. A point charge overstates the repulsion of so heavy or weakly screened a carrier.", "direct_multiphonon_cross_section_at_300_K_cm²": {"HSE06": 3.7e-22, "DD-r²SCAN": 1e-22, "HISS": 1.6e-23, "r²SCAN": 5.3e-21}, "its_range_among_the_hybrids_in_decades": 1.4, "in_HSE06": {"coupling_eV_per_u½Å": 0.018, "coupling_taken_at": "F_N–O_N(+2)", "Sommerfeld_factor_at_300_K": 7.2e-05, "coefficient_at_300_K_cm³_per_s": 3.8e-15, "cross_section_cm²": {"150 K": 4.6e-24, "450 K": 4.3e-21}, "its_activation_energy_near_300_K_eV": 0.16}}, "agreement_between_methods": {"the_level_lies": {"in the gap's upper half": "HSE06, DD-r²SCAN, HISS and r²SCAN"}, "the_lower_barrier_on_the_curves_is": {"the electron's": "HSE06, DD-r²SCAN and HISS", "neither, within 0.05 eV or both too high": "r²SCAN"}, "the_electron's_capture_is": {"inverted": "HSE06, DD-r²SCAN and HISS", "not inverted": "r²SCAN"}, "the_hole's_capture_is": {"inverted": "HSE06, DD-r²SCAN, HISS and r²SCAN"}, "range_of_λ_among_the_hybrids_as_percent_of_its_mean": 17}, "atoms_in_HSE06": {"orbital_that_takes_the_carrier": "By Löwdin's projections at x = 0.5 and one k-point, which can make like atoms differ, it has 30% on Ga1 (mostly p), 5% on N2 (mostly p), 5% on N1 (mostly p) and 5% on O1 (mostly p), and 10% on the half of the atoms that is furthest from the defect.", "bonds_and_near_distances_that_change_most_Å_from_+3_to_+2": ["Ga1–F1 2.060 → 2.586", "Ga7–F1 2.448 → 2.064", "Ga5–F1 2.220 → 2.075", "Ga6–F1 2.222 → 2.078", "Ga1–O1 1.936 → 2.057", "Ga3–O1 2.075 → 1.994"], "columns": "atom | place at x = 0, in Å from the defect's middle | move to x = 1, in Å | moments at x = 0 and 1, in μB | Bader charges likewise", "nearest_atoms": ["F1 | 0.00 0.88 -1.23 | 0.00 0.57 -0.37 | 0.00 0.08 | -0.84 -0.87", "O1 | 0.00 -0.88 1.23 | 0.00 -0.07 0.14 | 0.00 0.07 | -1.36 -1.37", "Ga1 | 0.00 -1.11 -0.70 | 0.00 0.14 0.01 | 0.00 0.37 | 1.77 1.27", "Ga2 | 0.00 1.03 1.92 | 0.00 -0.04 -0.02 | 0.00 0.03 | 1.74 1.73", "Ga3 | 1.69 -1.86 1.93 | -0.01 -0.01 0.01 | 0.00 0.01 | 1.72 1.73", "Ga4 | -1.69 -1.86 1.93 | 0.01 -0.01 0.01 | 0.00 0.01 | 1.72 1.73", "Ga5 | -1.82 2.00 -0.62 | 0.05 -0.02 -0.03 | 0.00 0.04 | 1.70 1.71", "Ga6 | 1.82 2.00 -0.62 | -0.05 -0.02 -0.03 | 0.00 0.04 | 1.70 1.70", "Ga7 | 0.00 0.95 -3.67 | 0.00 0.03 0.06 | 0.00 0.01 | 1.68 1.72", "N1 | -1.61 -1.80 -1.33 | 0.01 -0.03 0.00 | 0.00 0.07 | -1.67 -1.67", "N2 | 1.61 -1.80 -1.33 | -0.01 -0.03 0.00 | 0.00 0.07 | -1.67 -1.67"]}, "curves_in_HSE06": {"columns": "x | Q in u½Å | the cell's energy in eV above its own minimum, of F_N–O_N(+3) | of F_N–O_N(+2). Brackets mark a point that the curve leaves out, as one charge's electrons are changing their state there or before it, and a dash one that wasn't obtained.", "points": ["-0.98 | -3.43 | 2.676 | (3.265)", "-0.78 | -2.74 | 1.465 | (2.081)", "-0.56 | -1.97 | 0.655 | (1.289)", "-0.31 | -1.09 | 0.174 | (0.806)", "0.00 | 0.00 | 0.000 | (0.565)", "0.17 | 0.59 | 0.042 | (0.498)", "0.33 | 1.17 | 0.159 | 0.405", "0.50 | 1.76 | 0.344 | 0.272", "0.67 | 2.35 | 0.591 | 0.135", "0.83 | 2.93 | 0.896 | 0.036", "1.00 | 3.52 | 1.255 | 0.000", "1.33 | 4.69 | 2.122 | 0.156", "1.65 | 5.80 | 3.120 | 0.600", "1.99 | 7.01 | 4.351 | 1.387", "2.37 | 8.35 | (5.789) | 2.570"]}, "host_crystal": {"primitive_cell_Å": ["3.1839 0.0000 0.0000", "-1.5920 2.7574 0.0000", "0.0000 0.0000 5.1846"], "supercell_matrix": [[3, -1, 1], [-2, -3, 2], [1, -2, -2]], "nearest_image_Å": 12.6, "means_over_directions_in_r²SCAN": {"optical_permittivity": 5.43, "static_permittivity": 9.95, "mean_longitudinal_optical_phonon_meV": 91}, "masses_of_one_band_and_valley_in_HSE06": {"electron": {"density_of_states": 0.2, "harmonic_mean": 0.2}, "hole": {"density_of_states": 1.4, "harmonic_mean": 0.51}}}, "notes_on_the_results": {"notes_with_values_in_HSE06_unless_they_name_another_method": ["F_N–O_N(+2) is never the lowest charge (a negative U), by at least 0.18 eV: +3 and +1 are equal at 2.06 eV from the valence band's edge.", "In the search for starts this pair at +3 and +2 lay above its separated parts at every Fermi level, so there it isn't bound, and would last only while they can't move.", "In HSE06, DD-r²SCAN, HISS and r²SCAN an atom moves by over 0.6 Å, so one straight vibration describes the change only roughly."]}, "run_times": ["HSE06 relaxation and search for lower electronic states in our DFT code, 3 runs (156 atoms): 22 to 24 s each on one H100.", "HSE06 in our DFT code: both charges' relaxations, the points of both curves, and the searches for lower electronic states (156 atoms): 246 s on one H100.", "HSE06 relaxation of the perfect supercell, and band edges in the primitive cell, in our DFT code (156 atoms): 16 s on one H200.", "HSE06 electron–phonon couplings with the band edges in our DFT code (156 atoms): 112 s on one H100.", "DD-r²SCAN in our DFT code: both charges' relaxations, the points of both curves, and the searches for lower electronic states (156 atoms): 254 s on one H100.", "DD-r²SCAN relaxation of the perfect supercell, and band edges in the primitive cell, in our DFT code (156 atoms): 23 s on one H200.", "HISS in our DFT code: both charges' relaxations, the points of both curves, and the searches for lower electronic states (156 atoms): 297 s on one H100.", "HISS relaxation of the perfect supercell, and band edges in the primitive cell, in our DFT code (156 atoms): 27 s on one H200.", "r²SCAN in our DFT code: both charges' relaxations, the points of both curves, and the searches for lower electronic states (156 atoms): 1,114 s on 32 vCPUs (AMD EPYC 9755).", "r²SCAN relaxation of the perfect supercell, and band edges in the primitive cell, in our DFT code (156 atoms): 24 s on 32 vCPUs (AMD EPYC)."]}